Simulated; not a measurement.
{"formula": "NaLa2IrO6", "space_group": "P2_1/c", "property": "band gap and magnetic moments under pressure", "method": {"name": "r²SCAN, from cells of slightly less and more volume with the shape and atoms relaxed, at 0 K", "program": "dft", "known_error": "In our tests of r²SCAN on nine mostly stiff crystals without moments, the gap's dE/d ln V was on average 1.0 eV from the measured one and its dE/dP 7 meV per GPa, though a soft crystal's error per GPa can be many times that, and those tests say nothing of a magnet's slopes."}, "notes": ["The slopes leave out spin–orbit coupling, which can change them.", "The remaining notes are on the crystal's structure and ground state.", "The magnetic orders were compared without spin–orbit coupling, which is strong on Ir, and can change which is lowest.", "r²SCAN can choose the wrong magnetic order, or give one to a crystal that really has none."], "caution": "Some of these results are doubtful; see the notes after them.", "values": {"gap_slope_with_pressure_meV_per_GPa": -1.4, "gap_slope_with_log_volume_eV": 0.16, "least_direct_gap_slope_with_log_volume_eV": 0.4, "log_moment_slope_with_log_volume": 0.17, "hydrostatic_bulk_modulus_GPa": 114}, "structure": {"cell": {"a": 5.586, "b": 5.924, "c": 9.691, "beta": 123.44}, "sites": [["Na", "2a", 0, 0, 0], ["La", "4e", 0.2293, 0.0663, 0.744], ["Ir", "2d", 0.5, 0, 0.5], ["O", "4e", 0.1552, 0.1763, 0.449], ["O", "4e", 0.2806, 0.7247, 0.4441], ["O", "4e", 0.3666, 0.0398, 0.2635]], "relaxed_in": "r²SCAN", "starting_structure": "a measured one from the Crystallography Open Database"}, "ground_state": {"method": "r²SCAN", "program": "dft", "energy_above_hull_meV_per_atom": 0, "band_gap_eV": 0.44, "band_gap_with_spin_orbit_eV": 0.46, "magnetic_order": "antiferromagnetic"}, "notes_on_the_results": {"notes": ["With 2% less and more volume (steps of 0.02 in ln V), and the shape and atoms relaxed, in the same magnetic order, the pressure changes by +2.39 and −2.17 GPa, which is a bulk modulus of 114 GPa. Each 1% of volume changes a by 0.31%, b by 0.42% and c by 0.30%, and the angles too.", "The r²SCAN gap changes by −2 meV when squeezed and by +4 meV when stretched, so dE/d ln V is 0.16 eV and dE/dP is −1.4 meV per GPa.", "The least direct gap changes by −7 meV when squeezed and by +9 meV when stretched, so its dE/d ln V is 0.40 eV and its dE/dP is −3.5 meV per GPa.", "The integral of the spin density's size, which is 0.20 μB per atom, changes by −0.36% when squeezed and by +0.34% when stretched, so d ln m/d ln V is 0.17.", "A slope of under 1 eV in the volume is within the method's error, so even its sign is unsure.", "The remaining notes are on the crystal's structure and ground state.", "Without a U, the gap in r²SCAN of a compound with moments on an open d shell can be several times too narrow.", "By the formula's charges, its Ir has four 5d electrons, and in an octahedron spin–orbit coupling usually leaves such an ion with no moment (J = 0). So the real crystal may well have no moments on Ir, and no order of them. In our tests K₂OsBr₆ and Ba₂YIrO₆ kept their moments even with the coupling, though both are really non-magnetic (Warzanowski et al., doi:10.1103/PhysRevB.108.125120, 2023; and Hammerath et al., arXiv:1707.06027, 2017)."]}, "run_times": {"this_property": ["r²SCAN relaxation in a fixed cell, 9 runs (40 atoms, 84 k-points, spin-polarised): from 2.2 min (4 steps) to 4.5 min (6 steps) on 16 vCPUs, summing to 29 min.", "r²SCAN single point with band energies, 3 runs (40 atoms, 84 k-points, bands at 35 k-points, spin-polarised): 95 s to 2.4 min each on 16 vCPUs (AMD EPYC), summing to 5.9 min.", "Together these used 9.4 vCPU-hours."]}}